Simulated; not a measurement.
{"formula": "CuFeS2", "space_group": "I-42d", "property": "Raman spectrum", "method": {"name": "harmonic modes at Γ, from force constants by displacements in r²SCAN", "program": "The DFT code, with our own scripts for the modes and their symmetries", "known_error": "In our tests on 11 magnets with a gap, ten of them with a U, half of 62 measured Raman lines were met within 1.2%, and nine in ten within 3.8%."}, "notes": ["Only a few kinds of bond are examined in naming a mode's motion, so it may also stretch others.", "The magnetic order has less symmetry than the atoms, and the modes are averaged over its domains, so any splitting that it causes is left out.", "Scattering by magnons is left out.", "The remaining notes are on the crystal's structure and ground state.", "r²SCAN's large moments can open a gap in a chalcogenide or pnictide of Fe, Co or Ni that is really a metal, as FeSe is, though a real gap may also be over twice as wide.", "r²SCAN can choose the wrong magnetic order, or give one to a crystal that really has none."], "values": {"lines_allowed_by_symmetry": 13, "strongest_line_cm-1": null, "strongest_line_percent_of_area": null, "strongest_line_efficiency_1e-9_per_cm_per_sr": null, "total_efficiency_1e-9_per_cm_per_sr": null, "lines": [{"frequency_cm-1": 83, "symmetry": "E", "kinetic_energy_and_motion": "Cu 74%, S 19%"}, {"frequency_cm-1": 98, "symmetry": "B2", "kinetic_energy_and_motion": "Cu 45%, Fe 37%, S 18%"}, {"frequency_cm-1": 99, "symmetry": "B1", "kinetic_energy_and_motion": "Cu 64%, Fe 21%"}, {"frequency_cm-1": 111, "symmetry": "E", "kinetic_energy_and_motion": "Fe 53%, S 26%, Cu 22%"}, {"frequency_cm-1": 182, "symmetry": "E", "kinetic_energy_and_motion": "Cu 49%, Fe 39%; stretches Cu–S"}, {"frequency_cm-1": 196, "symmetry": "B1", "kinetic_energy_and_motion": "Fe 52%, Cu 34%"}, {"frequency_cm-1": 266, "symmetry": "B2", "kinetic_energy_and_motion": "S 75%, Cu 20%; stretches Cu–S"}, {"frequency_cm-1": 269, "symmetry": "E", "kinetic_energy_and_motion": "S 77%, Cu 20%; stretches Cu–S"}, {"frequency_cm-1": 301, "symmetry": "A1", "kinetic_energy_and_motion": "S 100%"}, {"frequency_cm-1": 323, "symmetry": "E", "kinetic_energy_and_motion": "S 62%, Fe 36%; stretches Fe–S"}, {"frequency_cm-1": 343, "symmetry": "B1", "kinetic_energy_and_motion": "S 72%, Fe 26%; stretches Fe–S"}, {"frequency_cm-1": 350, "symmetry": "E", "kinetic_energy_and_motion": "S 69%, Fe 31%; stretches Fe–S"}, {"frequency_cm-1": 361, "symmetry": "B2", "kinetic_energy_and_motion": "S 73%, Fe 27%; stretches Fe–S"}], "optical_modes_by_where_symmetry_allows_them": {"Raman": "A1 + 3B1", "Raman and infrared": "3B2 + 6E", "neither Raman nor infrared": "2A2"}}, "structure": {"cell": {"a": 5.262, "c": 10.398}, "sites": [["Cu", "4a", 0, 0, 0], ["Fe", "4b", 0, 0, 0.5], ["S", "8d", 0.2548, 0.25, 0.125]], "relaxed_in": "r²SCAN", "starting_structure": "a measured one from the Crystallography Open Database"}, "ground_state": {"method": "r²SCAN", "program": "dft", "energy_above_hull_meV_per_atom": 0, "magnetic_order": "antiferromagnetic"}, "notes_on_the_results": {"notes": ["The lines' areas aren't calculated. The DFT code gives a magnet's only in a GGA, and in PBEsol without a U this one has no gap, or almost none.", "A separate calculation of its harmonic spectrum, by frozen waves, found no imaginary mode at its own wavevectors."]}, "run_times": {"this_property": ["r²SCAN finite-difference Γ-point phonons with their ground state (8 atoms, 245 k-points, spin-polarised): 11 min on 16 vCPUs (AMD EPYC).", "PBEsol single point (8 atoms, 75 k-points, spin-polarised): 11 s on 4 vCPUs (AMD EPYC).", "Together these used 2.9 vCPU-hours."]}}